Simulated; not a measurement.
{"step": "Si2* → 2 Si*", "face": "IrSi(011)", "about": "Part of a survey of atoms and small clusters of C, B, Si and P, some with N or O, which a precursor or co-reactant might leave in the thermal atomic layer deposition of IrSi on itself. The slab was cut from the crystal at rev-vdW-DF2's lattice (a = 5.556, b = 3.295, c = 6.265 Å), and is 7.4 Å thick, with its lowest 50% of atoms held and Si outermost. In rev-vdW-DF2 it had the lowest surface energy, by only 1 to 3%, of 38 endings of 9 low-index faces that aren't polar, each in its smallest cell, at chemical potentials midway between those of the film's equilibria with its two neighbouring solids. In rev-vdW-DF2's tests of this slab with Cl, CO and an adatom, a finer k-mesh than the energies' moved an energy of adsorption by up to 0.03 eV (1.6%), and more held layers by 0.07 eV (4.1%), where the percentages are of those energies' mean size.", "method": "Plane-wave PAW DFT in our DFT code. rev-vdW-DF2 made the structures and vibrations, from starts that learned potentials proposed, and r²SCAN+rVV10, optB88-vdW and RPBE are single points on those structures. optB88-vdW is close kin to rev-vdW-DF2, so their agreement shows little, and RPBE has no dispersion, so it binds large fragments too weakly. A star marks what is adsorbed. Each fragment is alone in its cell on a clean face, where a film that grows is crowded and rough. Energies are electronic, with no zero-point energy unless they say so. The slab is Ir48Si48, with its lowest 48 atoms held, in a cell of 1.57 nm² by 22.5 Å, with a dipole correction. Its k-mesh is 2×2 shifted for structures and 2×2 shifted for energies, which are extrapolated from a Gaussian smearing of 0.2 eV. Each energy had a search for lower electronic states. rev-vdW-DF2's also tested for a magnet, and the other methods have spin only where it found one. Wavenumbers are with the slab held still, so by the reduced mass the stretch of a bond to one of its atoms is too low, by up to about half where that atom is much the lighter. Reactants and products are each at their lowest found, and apart, from runs that aren't among those timed here. Atoms count as bonded within 1.22 times the sum of their covalent radii plus 0.1 Å, and hollows of different stacking aren't told apart.", "search": "The learned potential PET-MAD began 18 scans and 40 guesses with the bonds half made, and refined the lowest, which it also tried at 24 other places. Another learned potential climbed from 32 copies of the lowest tops. DFT tried 3 of the lowest paths, and a lower one may exist. Moves between sites and conformers are taken to be faster than the step. One calculator jumped between all these structures, which is the likely cause of any warning on its trajectory's energy.", "known_errors": ["Against 15 barriers of small molecules on Ru, Rh, Ir and NiAl, derived from measurements (three are those of functionals that match molecular beams, one of them RPBE), the mean absolute error was 0.41 eV (46% of the mean size) in rev-vdW-DF2, 0.50 (55%) in r²SCAN+rVV10, 0.35 (39%) in optB88-vdW and 0.16 (18%) in RPBE. On average rev-vdW-DF2 put the 7 from the gas 0.56 eV (77%) too low, the 5 splittings on the surface 0.29 eV (31%) too low and the 3 recombinations 0.28 eV (22%) too high. In rev-vdW-DF2, 29 differences between them of over 0.2 eV (0.87 on average) were 58% off, and 86% had the right sign. So rev-vdW-DF2 missed our pass mark (0.2 eV and 25%, with differences under 50% off and 85% right in sign). RPBE met it. Trends between faces are barely tested. No measured case had a halogen, a precursor or a large ligand, or was on Mo or a silicide.", "No measured case had B, Si, P, a bare cluster or a C–C scission, and the error in an energy of formation grows with each atom.", "A random 162 steps were searched again on PET-MAD alone, about three times as hard and from another seed. In rev-vdW-DF2 its top was over 0.1 eV lower (about 14% of a typical barrier) in 24, and that much higher in 11. Only 10 of the lower ones were converged saddles that lead to the products, and those were at most 0.5 eV lower.", "As a test of the program alone, VASP made r²SCAN+rVV10 single points on the same structures for 1099 steps of smaller fragments without spin. Its barriers differed from our DFT code's by a mean 0.004 eV (0.6% of their mean size), and by at most 0.03."], "outcome": "The top is a saddle that was converged on DFT's forces, with a negative curvature along its mode. DFT relaxations from its two sides gave the structures before and after it. Those could stop at 0.05 eV/Å, so either may be a shelf and no true minimum.", "top_above_the_reactants_eV": {"rev-vdW-DF2": 0.17, "r²SCAN+rVV10": 0.26, "optB88-vdW": 0.16, "RPBE": 0.17, "range": "0.10 eV, 53% of their mean size (0.10 eV without RPBE)"}, "reaction_energy_eV": {"rev-vdW-DF2": -0.25, "r²SCAN+rVV10": -0.23, "optB88-vdW": -0.26, "RPBE": -0.38, "range": "0.15 eV, 54% of their mean size (0.03 eV without RPBE)", "signs": "agree"}, "rates": {"about": "By transition-state theory, at kT/h over the highest in free energy of the top and the two sides, with no tunnelling, diffusion or count of equivalent paths. Where two fragments meet, a constant is per site, and is to be multiplied by both coverages. The adsorbate's atoms vibrate harmonically on a rigid slab, with imaginary modes and those under 50 cm⁻¹ raised to that, which understates the entropy of what is loosely bound.", "°C": [200, 300, 400], "forward": {"rev-vdW-DF2_zero_point_change_to_the_top_eV": -0.02, "rev-vdW-DF2_prefactor_over_the_top_at_300_°C_per_s": "4.2e+12", "log10_rate_constant_per_s": {"rev-vdW-DF2": [11.0, 11.3, 11.5], "r²SCAN+rVV10": [10.0, 10.5, 10.8], "optB88-vdW": [11.0, 11.3, 11.5], "RPBE": [11.0, 11.3, 11.5], "range": [1.0, 0.8, 0.7], "range_without_RPBE": [1.0, 0.8, 0.7]}}, "backward": {"rev-vdW-DF2_zero_point_change_to_the_top_eV": -0.01, "rev-vdW-DF2_prefactor_over_the_top_at_300_°C_per_s": "4.0e+12", "log10_rate_constant_per_s": {"rev-vdW-DF2": [8.2, 9.0, 9.5], "r²SCAN+rVV10": [7.4, 8.3, 9.0], "optB88-vdW": [8.1, 8.9, 9.5], "RPBE": [6.8, 7.8, 8.6], "range": [1.4, 1.2, 0.9], "range_without_RPBE": [0.8, 0.7, 0.5]}}}, "in_rev-vdW-DF2": {"apart": {"Si2*": "Si to 3 Ir and 2 Si; Si to 2 Ir", "Si*": "Si to 3 Ir and 2 Si"}, "along_the_path": {"before": {"eV_against_the_top_on_the_structures_mesh": -0.16, "parting_Si1–Si2_Å": 2.51, "bonded": "Si to 2 Ir; Si to 3 Ir and 2 Si"}, "top": {"eV_against_the_top_on_the_structures_mesh": 0.0, "parting_Si1–Si2_Å": 2.98, "bonded": "Si to 2 Ir and 1 Si; Si to 3 Ir and 2 Si"}, "after": {"eV_against_the_top_on_the_structures_mesh": -0.31, "parting_Si1–Si2_Å": 3.75, "bonded": "Si to 3 Ir and 2 Si (×2)"}}, "at_the_top": {"bonds_to_the_slab_Å": {"Si1–Ir(s)": [2.38, 2.44], "Si1–Si(s)": [2.85], "Si2–Ir(s)": [2.41, 2.56, 2.63], "Si2–Si(s)": [2.7, 2.71]}, "bader_charge_e": 1.31, "bader_charges_e": {"Si1": 0.72, "Si2": 0.59}, "work_function_eV": {"clean": 4.95, "with_it": 4.85}, "d_band_centre_of_the_bonded_atoms_when_clean_eV": -2.11, "largest_move_of_a_slab_atom_Å": 0.26, "wavenumbers_cm-1": "98i 149 188 201 294 321", "structure_Å": "Si1 0.00 0.00 1.27; Si2 -1.61 -2.49 0.99; Ir(s) 0.96 -1.17 -0.57; Ir(s) -1.69 -0.29 -0.45; Si(s) -1.45 2.13 0.06; Si(s) -1.01 -2.34 -1.63; Ir(s) -3.37 -2.71 -0.64; Ir(s) -1.30 -4.54 -0.52; Si(s) 0.75 -3.46 0.10"}}, "run_times": ["a search for a fragment's poses with the learned potential PET-MAD (98 atoms): 148 s on 16 vCPUs (AMD EPYC).", "a search for a step's saddles with the learned potential PET-MAD (98 atoms): 866 s on 16 vCPUs (AMD EPYC).", "rev-vdW-DF2 search for a saddle and its ends in our DFT code, with the learned potential PET-MAD choosing the steps, 2 runs (98 atoms): 595 to 826 s each on 16 vCPUs (AMD EPYC, Intel Xeon).", "rev-vdW-DF2 relaxation of a slab in our DFT code (96 atoms): 55 s on 16 vCPUs (AMD EPYC).", "rev-vdW-DF2 single point on a slab in our DFT code, with a search for lower electronic states, 3 runs (96 to 98 atoms): 24 to 492 s each on 16 vCPUs (AMD EPYC, Intel Xeon).", "r²SCAN+rVV10 single point on a slab in our DFT code, with a search for lower electronic states, 2 runs (96 to 98 atoms): 126 to 153 s each on 16 vCPUs (AMD EPYC).", "optB88-vdW single point on a slab in our DFT code, with a search for lower electronic states, 2 runs (96 to 98 atoms): 24 to 40 s each on 16 vCPUs (AMD EPYC).", "RPBE single point on a slab in our DFT code, with a search for lower electronic states, 2 runs (96 to 98 atoms): 19 to 22 s each on 16 vCPUs (AMD EPYC).", "searches for saddles and their ends with a learned potential, and not DFT (98 atoms): 14 s on one shared H100.", "rev-vdW-DF2 force constants of an adsorbate by finite differences in our DFT code (98 atoms): 249 s on 16 vCPUs (AMD EPYC)."]}